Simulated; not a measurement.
{"subject": "Diffusion of Zn along the Σ9 (114)[1-10] symmetric tilt boundary of Cu (fcc)", "series": ["Solutes and the host's own atoms diffusing along the Σ9 (114)[1-10] symmetric tilt boundary of Cu (fcc), in which the moving element changes", "Diffusion of Zn along grain boundaries of Cu (fcc), in which the boundary changes", "Diffusion of Zn along the Σ9 (114)[1-10] symmetric tilt boundary of metals, in which the host changes"], "method": "Plane-wave PAW r²SCAN, at a cutoff of 450 eV, with no spin–orbit coupling, zero-point energy, tunnelling or entropy. The periodic cell has 216 sites and one defect, 10.1 Å from its images. Its size is fixed, as are the atoms at its second boundary, 11.5 Å away. The perfect crystal's cell has 108 sites, and meshes that are about as dense. A learned potential proposed the defect's forms and the hops between them, some of several atoms at once, within about 4.5 Å of the boundary. An optimiser of ours then relaxed on r²SCAN's forces the forms that might be lowest, and the forms and saddles of the lowest routes, aiming at 0.03 eV/Å, on 4 k-points and with a Gaussian smearing of 0.25 eV. Those runs had no spin. It passed by those of the host's hops that the potential, corrected by the case's DFT results, put about 0.3 eV or more under their route's top. Hops in which atoms pass from site to site in a ring round the cell were left out. Each relaxed hop was traced from end to end, in steps that move no atom by more than about 1 Å, so a short one may have no points but its ends and its top. No frequencies were calculated. Each energy is a single point on 24 k-points, with a search for lower electronic states, extrapolated from a smearing of 0.15 eV. There the program solves a few k-points and interpolates to the rest, and the search's trials take a coarser mesh. The other methods are such single points on r²SCAN's deciding structures, on 24 k-points, scaled to their own volume of Cu: PBEsol (360 eV, lengths × 0.9964) and RPBE (360 eV, lengths × 1.0269). Lengths, charges and moments are r²SCAN's. A route is a chain of hops that carries Zn on without end, at least partly along the named direction, and its migration barrier is its highest point over that defect's lowest form. A guest and its vacancy or extra atom travel together, within about half the cell's width, so routes on which they part are left out. Each activation energy counts from the lowest state in its own cell, so where the boundary binds the mover it can have a higher one than the crystal and still carry more. An activation energy adds the cost of forming that defect from the lowest state of Zn in the same cell, with the host's atoms taken from or given to the perfect crystal.", "known_errors": "In random cases without a gap, a second search, twice as hard and on another potential, changed the easiest direction's value by 0.03 eV on average (2% of the mean value), and by over 0.1 eV in 4 of 32, and the other direction's by 0.02 eV on average (1% of the mean value), and by over 0.1 eV in 3 of 32. In tests, mostly of metals' grain boundaries, a new search in a cell of about twice the area changed the easiest direction's value by 0.15 eV on average (8% of the mean value), and by over 0.1 eV in 7 of 12, and the other direction's by 0.13 eV on average (6% of the mean value), and by over 0.1 eV in 3 of 11. One ordered boundary or interface at 0 K isn't a real one, which is more disordered and has many routes.", "lab_check": "This sort missed its lab check, of activation energies in metals. Differences between guests in one metal were off by 0.41 eV, or 148% of their measured size. Differences between metals' self-diffusion were off by 0.50 eV, or 54% of their measured size. Most guests' measurements are of the triple product, which includes segregation, and were compared with the route's top over the guest in the perfect crystal. The median of three of our higher-energy boundaries stood for a polycrystal. Each was taken in its easiest direction, though a real polycrystal needs the harder ones too.", "clean_boundary": {"method": "r²SCAN", "crystal": "fcc", "sigma": 9, "disorientation_deg": 38.94, "energy_J_m2": 0.664, "excess_volume_A": 0.12, "work_of_separation_J_m2": 3.12, "roomiest_hole_radius_A": 1.9, "roomiest_hole_radius_in_the_bulk_A": 1.79, "repeat_in_coincidence_cells": 1, "found_by": "A search of 12,279 trials on interatomic potentials, ranked by the learned PET-MAD, varied the grains' slide, the boundary's number of atoms and its repeat, at the crystal's composition. r²SCAN relaxed the lowest candidates, and this is the lowest of those that ended soundly, or the simplest that ties with it."}, "doubts": ["Some of these results are doubtful; see the notes after them."], "in_the_perfect_crystal": [{"defect": "Zn on a site", "searched": {"PET-MAD": {"starts": 5, "forms": 1}, "r²SCAN": {"forms": 1}}, "forms": [{"form": "A", "Zn": {"neighbours_A": {"Cu": [2.54, 2.54, 2.54, 2.54, 2.54, 2.54, 2.54, 2.54, 2.54, 2.55, 2.55, 2.55]}, "next_atom_beyond_those_A": 3.58, "Voronoi_volume_A3": 11.6, "from_the_nearest_Cu_site_A": 0.0, "Bader_charge_e": 0.24}, "over_the_lowest_form_eV": {"r²SCAN": 0.0}}], "lowest_form_over_the_lowest_state_of_Zn_here_eV": {"r²SCAN": 0.0, "PBEsol": 0.0, "RPBE": 0.0}}, {"defect": "Zn in place of Cu, with one Cu vacancy", "searched": {"PET-MAD": {"starts": 20, "forms": 8, "paths": 21}, "r²SCAN": {"forms": 8, "paths": 2, "further_tops_looked_at": 9}}, "forms": [{"form": "A", "Zn": {"neighbours_A": {"Cu": [2.5, 2.51, 2.51, 2.51, 2.53, 2.53, 2.56, 2.56, 2.57, 2.57, 2.6]}, "next_atom_beyond_those_A": 3.5, "Voronoi_volume_A3": 12.6, "from_the_nearest_Cu_site_A": 0.07, "Bader_charge_e": 0.24}, "emptiest_Cu_site_before_it_was_emptied": {"neighbours_A": {"Cu": [2.53, 2.53, 2.53, 2.53, 2.53, 2.53, 2.53, 2.53, 2.53, 2.53, 2.53, 2.53]}, "next_atom_beyond_those_A": 3.58, "Voronoi_volume_A3": 11.4}, "nearest_atom_to_that_site_now_A": 2.46, "Zn_to_that_A": 2.46, "over_the_lowest_form_eV": {"r²SCAN": 0.0}}, {"form": "B", "Zn": {"neighbours_A": {"Cu": [2.54, 2.54, 2.54, 2.54, 2.54, 2.54, 2.55, 2.55, 2.55, 2.55, 2.55, 2.55]}, "next_atom_beyond_those_A": 3.58, "Voronoi_volume_A3": 11.7, "from_the_nearest_Cu_site_A": 0.0, "Bader_charge_e": 0.25}, "emptiest_Cu_site_before_it_was_emptied": {"neighbours_A": {"Cu": [2.53, 2.53, 2.53, 2.53, 2.53, 2.53, 2.53, 2.53, 2.53, 2.53, 2.53, 2.53]}, "next_atom_beyond_those_A": 3.58, "Voronoi_volume_A3": 11.4}, "nearest_atom_to_that_site_now_A": 2.49, "Zn_to_that_A": 7.58, "over_the_lowest_form_eV": {"r²SCAN": 0.06}}, {"form": "C", "Zn": {"neighbours_A": {"Cu": [2.53, 2.54, 2.54, 2.54, 2.54, 2.54, 2.55, 2.55, 2.55, 2.55, 2.55, 2.55]}, "next_atom_beyond_those_A": 3.57, "Voronoi_volume_A3": 11.7, "from_the_nearest_Cu_site_A": 0.01, "Bader_charge_e": 0.24}, "emptiest_Cu_site_before_it_was_emptied": {"neighbours_A": {"Cu": [2.53, 2.53, 2.53, 2.53, 2.53, 2.53, 2.53, 2.53, 2.53, 2.53, 2.53, 2.53]}, "next_atom_beyond_those_A": 3.58, "Voronoi_volume_A3": 11.4}, "nearest_atom_to_that_site_now_A": 2.49, "Zn_to_that_A": 4.37, "over_the_lowest_form_eV": {"r²SCAN": 0.07}}], "lowest_form_over_the_lowest_state_of_Zn_here_eV": {"r²SCAN": 1.09, "PBEsol": 1.18, "RPBE": 0.94}, "main_hops": [{"hop": 1, "between_forms": ["A", "A"], "atoms_that_move_A": [["Zn", 2.39]], "Zn_at_the_top": {"neighbours_A": {"Cu": [2.34, 2.35, 2.35, 2.35, 2.73, 2.73, 2.74, 2.74]}, "next_atom_beyond_those_A": 3.32, "Voronoi_volume_A3": 14.5, "Bader_charge_e": 0.32}, "top_over_its_two_ends_eV": {"r²SCAN": [0.59, 0.59]}, "top_over_the_lowest_form_eV": {"r²SCAN": 0.59}}, {"hop": 2, "between_forms": ["A", "C"], "atoms_that_move_A": [["Cu", 2.46]], "Cu_at_the_top": {"neighbours_A": {"Cu": [2.33, 2.34, 2.34, 2.34, 2.72, 2.72, 2.72, 2.72]}, "next_atom_beyond_those_A": 3.27, "Voronoi_volume_A3": 14.4, "Bader_charge_e": 0.08}, "top_over_its_two_ends_eV": {"r²SCAN": [0.81, 0.74]}, "top_over_the_lowest_form_eV": {"r²SCAN": 0.81}}], "lowest_route_in_any_direction": {"hops_in_a_repeat": 7, "repeat_A": 2.53, "highest_hop": 2, "migration_barrier_eV": {"r²SCAN": 0.81, "PBEsol": 0.82, "RPBE": 0.7}}}, {"defect": "Zn as an interstitial, or on a site beside an interstitial Cu atom", "not_calculated": "The learned potential put this defect's forms, and any routes that it found, over 1 eV above another's."}], "at_the_boundary": [{"defect": "Zn on a site", "searched": {"PET-MAD": {"starts": 27, "forms": 11}, "r²SCAN": {"forms": 7}}, "forms": [{"form": "A", "Zn": {"height_A": 2.01, "neighbours_A": {"Cu": [2.55, 2.55, 2.63, 2.65, 2.66, 2.67, 2.67, 2.67, 2.68, 2.68, 2.69, 2.69, 2.74]}, "next_atom_beyond_those_A": 3.64, "Voronoi_volume_A3": 12.9, "from_the_nearest_Cu_site_A": 0.01, "Bader_charge_e": 0.28}, "over_the_lowest_form_eV": {"r²SCAN": 0.0}}, {"form": "B", "Zn": {"height_A": 3.56, "neighbours_A": {"Cu": [2.42, 2.51, 2.53, 2.53, 2.54, 2.55, 2.6, 2.6, 2.63, 2.63, 2.67, 2.67]}, "next_atom_beyond_those_A": 3.48, "Voronoi_volume_A3": 12.0, "from_the_nearest_Cu_site_A": 0.02, "Bader_charge_e": 0.24}, "over_the_lowest_form_eV": {"r²SCAN": 0.06}}, {"form": "C", "Zn": {"height_A": 0.59, "neighbours_A": {"Cu": [2.45, 2.45, 2.46, 2.48, 2.48, 2.48, 2.55, 2.55, 2.55, 2.55, 2.74]}, "next_atom_beyond_those_A": 3.4, "Voronoi_volume_A3": 11.8, "from_the_nearest_Cu_site_A": 0.01, "Bader_charge_e": 0.24}, "over_the_lowest_form_eV": {"r²SCAN": 0.09}}], "lowest_form_over_the_lowest_state_of_Zn_here_eV": {"r²SCAN": 0.0, "PBEsol": 0.0, "RPBE": 0.0}}, {"defect": "Zn in place of Cu, with one Cu vacancy", "searched": {"PET-MAD": {"starts": 275, "forms": 264, "paths": 574}, "r²SCAN": {"forms": 34, "paths": 20, "further_tops_looked_at": 13}}, "forms": [{"form": "A", "Zn": {"height_A": 2.04, "neighbours_A": {"Cu": [2.54, 2.54, 2.6, 2.61, 2.62, 2.64, 2.64, 2.64, 2.67, 2.67, 2.68, 2.68]}, "next_atom_beyond_those_A": 3.62, "Voronoi_volume_A3": 13.0, "from_the_nearest_Cu_site_A": 0.02, "Bader_charge_e": 0.25}, "emptiest_Cu_site_before_it_was_emptied": {"height_A": 0.6, "neighbours_A": {"Cu": [2.43, 2.43, 2.44, 2.46, 2.47, 2.47, 2.53, 2.53, 2.53, 2.53, 2.74]}, "next_atom_beyond_those_A": 3.39, "Voronoi_volume_A3": 11.6}, "nearest_atom_to_that_site_now_A": 2.35, "Zn_to_that_A": 2.76, "over_the_lowest_form_eV": {"r²SCAN": 0.0}}, {"form": "B", "Zn": {"height_A": 0.94, "neighbours_A": {"Cu": [2.4, 2.46, 2.54, 2.54, 2.59, 2.61, 2.63, 2.64, 2.64, 2.66, 2.72]}, "next_atom_beyond_those_A": 3.21, "Voronoi_volume_A3": 13.2, "from_the_nearest_Cu_site_A": 0.15, "Bader_charge_e": 0.26}, "emptiest_Cu_site_before_it_was_emptied": {"height_A": 0.6, "neighbours_A": {"Cu": [2.43, 2.43, 2.44, 2.46, 2.47, 2.47, 2.53, 2.53, 2.53, 2.53, 2.74]}, "next_atom_beyond_those_A": 3.39, "Voronoi_volume_A3": 11.6}, "nearest_atom_to_that_site_now_A": 2.29, "Zn_to_that_A": 2.29, "over_the_lowest_form_eV": {"r²SCAN": 0.02}}, {"form": "C", "Zn": {"height_A": 2.01, "neighbours_A": {"Cu": [2.54, 2.55, 2.6, 2.6, 2.65, 2.65, 2.65, 2.66, 2.68, 2.69, 2.69, 2.69, 2.77]}, "next_atom_beyond_those_A": 3.61, "Voronoi_volume_A3": 12.7, "from_the_nearest_Cu_site_A": 0.02, "Bader_charge_e": 0.27}, "emptiest_Cu_site_before_it_was_emptied": {"height_A": 0.6, "neighbours_A": {"Cu": [2.43, 2.43, 2.44, 2.46, 2.47, 2.47, 2.53, 2.53, 2.53, 2.53, 2.74]}, "next_atom_beyond_those_A": 3.39, "Voronoi_volume_A3": 11.6}, "nearest_atom_to_that_site_now_A": 2.34, "Zn_to_that_A": 3.71, "over_the_lowest_form_eV": {"r²SCAN": 0.03}}, {"form": "D", "Zn": {"height_A": 0.63, "neighbours_A": {"Cu": [2.4, 2.43, 2.43, 2.45, 2.46, 2.5, 2.51, 2.55, 2.59, 2.78]}, "next_atom_beyond_those_A": 3.38, "Voronoi_volume_A3": 12.5, "from_the_nearest_Cu_site_A": 0.06, "Bader_charge_e": 0.23}, "emptiest_Cu_site_before_it_was_emptied": {"height_A": 0.6, "neighbours_A": {"Cu": [2.43, 2.43, 2.44, 2.46, 2.47, 2.47, 2.53, 2.53, 2.53, 2.53, 2.74]}, "next_atom_beyond_those_A": 3.39, "Voronoi_volume_A3": 11.6}, "nearest_atom_to_that_site_now_A": 2.34, "Zn_to_that_A": 2.48, "over_the_lowest_form_eV": {"r²SCAN": 0.05}}, {"form": "E", "Zn": {"height_A": 0.56, "neighbours_A": {"Cu": [2.43, 2.48, 2.48, 2.49, 2.5, 2.5, 2.51, 2.54, 2.55, 2.56, 2.71]}, "next_atom_beyond_those_A": 3.39, "Voronoi_volume_A3": 11.8, "from_the_nearest_Cu_site_A": 0.05, "Bader_charge_e": 0.24}, "emptiest_Cu_site_before_it_was_emptied": {"height_A": 2.15, "neighbours_A": {"Cu": [2.44, 2.44, 2.45, 2.49, 2.49, 2.51, 2.51, 2.53, 2.53, 2.53, 2.53]}, "next_atom_beyond_those_A": 3.38, "Voronoi_volume_A3": 11.5}, "nearest_atom_to_that_site_now_A": 2.28, "Zn_to_that_A": 4.55, "over_the_lowest_form_eV": {"r²SCAN": 0.14}}, {"form": "F", "Zn": {"height_A": 0.48, "neighbours_A": {"Cu": [2.39, 2.45, 2.48, 2.52, 2.53, 2.55, 2.55, 2.56, 2.6, 2.69]}, "next_atom_beyond_those_A": 3.28, "Voronoi_volume_A3": 13.2, "from_the_nearest_Cu_site_A": 0.18, "Bader_charge_e": 0.25}, "emptiest_Cu_site_before_it_was_emptied": {"height_A": 1.02, "neighbours_A": {"Cu": [2.43, 2.43, 2.44, 2.5, 2.5, 2.53, 2.53, 2.62, 2.62, 2.65, 2.65, 2.68]}, "next_atom_beyond_those_A": 3.46, "Voronoi_volume_A3": 11.6}, "nearest_atom_to_that_site_now_A": 2.26, "Zn_to_that_A": 2.26, "over_the_lowest_form_eV": {"r²SCAN": 0.16}}, {"form": "G", "Zn": {"height_A": 0.02, "neighbours_A": {"Cu": [2.43, 2.43, 2.48, 2.49, 2.51, 2.53, 2.53, 2.55, 2.62, 2.69, 2.7]}, "next_atom_beyond_those_A": 3.27, "Voronoi_volume_A3": 12.4, "from_the_nearest_Cu_site_A": 0.04, "Bader_charge_e": 0.23}, "emptiest_Cu_site_before_it_was_emptied": {"height_A": 1.02, "neighbours_A": {"Cu": [2.43, 2.43, 2.44, 2.5, 2.5, 2.53, 2.53, 2.62, 2.62, 2.65, 2.65, 2.68]}, "next_atom_beyond_those_A": 3.46, "Voronoi_volume_A3": 11.6}, "nearest_atom_to_that_site_now_A": 2.32, "Zn_to_that_A": 2.58, "over_the_lowest_form_eV": {"r²SCAN": 0.16}}, {"form": "H", "Zn": {"height_A": 1.01, "neighbours_A": {"Cu": [2.43, 2.43, 2.44, 2.5, 2.52, 2.53, 2.56, 2.63, 2.64, 2.68, 2.7]}, "next_atom_beyond_those_A": 3.45, "Voronoi_volume_A3": 12.5, "from_the_nearest_Cu_site_A": 0.04, "Bader_charge_e": 0.24}, "emptiest_Cu_site_before_it_was_emptied": {"height_A": 0.04, "neighbours_A": {"Cu": [2.43, 2.43, 2.47, 2.47, 2.53, 2.53, 2.53, 2.53, 2.62, 2.62, 2.65, 2.65]}, "next_atom_beyond_those_A": 3.39, "Voronoi_volume_A3": 11.5}, "nearest_atom_to_that_site_now_A": 2.34, "Zn_to_that_A": 2.58, "over_the_lowest_form_eV": {"r²SCAN": 0.23}}, {"form": "I", "Zn": {"height_A": 0.59, "neighbours_A": {"Cu": [2.45, 2.45, 2.46, 2.47, 2.48, 2.48, 2.53, 2.55, 2.58, 2.58, 2.76]}, "next_atom_beyond_those_A": 3.38, "Voronoi_volume_A3": 11.9, "from_the_nearest_Cu_site_A": 0.03, "Bader_charge_e": 0.24}, "emptiest_Cu_site_before_it_was_emptied": {"height_A": 1.02, "neighbours_A": {"Cu": [2.43, 2.43, 2.44, 2.5, 2.5, 2.53, 2.53, 2.62, 2.62, 2.65, 2.65, 2.68]}, "next_atom_beyond_those_A": 3.46, "Voronoi_volume_A3": 11.6}, "nearest_atom_to_that_site_now_A": 2.3, "Zn_to_that_A": 4.31, "over_the_lowest_form_eV": {"r²SCAN": 0.24}}], "lowest_form_over_the_lowest_state_of_Zn_here_eV": {"r²SCAN": 0.85, "PBEsol": 0.95, "RPBE": 0.73}, "main_hops": [{"hop": 1, "between_forms": ["B", "F"], "atoms_that_move_A": [["Zn", 2.11]], "Zn_at_the_top": {"height_A": 0.22, "neighbours_A": {"Cu": [2.32, 2.34, 2.47, 2.48, 2.58, 2.8, 2.87]}, "next_atom_beyond_those_A": 2.94, "Voronoi_volume_A3": 14.8, "Bader_charge_e": 0.32}, "top_over_its_two_ends_eV": {"r²SCAN": [0.45, 0.31]}, "top_over_the_lowest_form_eV": {"r²SCAN": 0.47}}, {"hop": 2, "between_forms": ["E", "F"], "atoms_that_move_A": [["Cu", 2.18]], "Cu_at_the_top": {"height_A": 1.47, "neighbours_A": {"Cu": [2.37, 2.38, 2.38, 2.38]}, "next_atom_beyond_those_A": 2.65, "Voronoi_volume_A3": 14.3, "Bader_charge_e": 0.07}, "top_over_its_two_ends_eV": {"r²SCAN": [0.45, 0.43]}, "top_over_the_lowest_form_eV": {"r²SCAN": 0.59}}, {"hop": 3, "between_forms": ["H", "G"], "atoms_that_move_A": [["Zn", 2.54]], "Zn_at_the_top": {"height_A": 0.54, "neighbours_A": {"Cu": [2.32, 2.34, 2.37, 2.44, 2.47, 2.63, 2.68, 2.7]}, "next_atom_beyond_those_A": 2.97, "Voronoi_volume_A3": 14.0, "Bader_charge_e": 0.29}, "top_over_its_two_ends_eV": {"r²SCAN": [0.41, 0.47]}, "top_over_the_lowest_form_eV": {"r²SCAN": 0.64}}, {"hop": 4, "between_forms": ["one that isn't listed", "one that isn't listed"], "atoms_that_move_A": [["Cu", 2.26]], "Cu_at_the_top": {"height_A": 0.14, "neighbours_A": {"Cu": [2.33, 2.38, 2.42, 2.42, 2.48, 2.79], "Zn": [2.72]}, "next_atom_beyond_those_A": 2.96, "Voronoi_volume_A3": 14.3, "Bader_charge_e": 0.05}, "top_over_the_lowest_form_eV": {"r²SCAN": 0.65}}, {"hop": 5, "between_forms": ["one that isn't listed", "G"], "atoms_that_move_A": [["Cu", 2.26]], "Cu_at_the_top": {"height_A": 1.49, "neighbours_A": {"Cu": [2.37, 2.38, 2.38], "Zn": [2.39]}, "next_atom_beyond_those_A": 2.63, "Voronoi_volume_A3": 14.4, "Bader_charge_e": 0.05}, "top_over_the_lowest_form_eV": {"r²SCAN": 0.65}}, {"hop": 6, "between_forms": ["I", "one that isn't listed"], "atoms_that_move_A": [["Cu", 2.19]], "Cu_at_the_top": {"height_A": 1.48, "neighbours_A": {"Cu": [2.37, 2.38, 2.38, 2.38]}, "next_atom_beyond_those_A": 2.64, "Voronoi_volume_A3": 14.2, "Bader_charge_e": 0.08}, "top_over_the_lowest_form_eV": {"r²SCAN": 0.65}}, {"hop": 7, "between_forms": ["I", "D"], "atoms_that_move_A": [["Cu", 2.21]], "Cu_at_the_top": {"height_A": 0.23, "neighbours_A": {"Cu": [2.31, 2.32, 2.46, 2.47, 2.57, 2.78, 2.87]}, "next_atom_beyond_those_A": 2.92, "Voronoi_volume_A3": 14.6, "Bader_charge_e": 0.08}, "top_over_its_two_ends_eV": {"r²SCAN": [0.43, 0.62]}, "top_over_the_lowest_form_eV": {"r²SCAN": 0.67}}], "lowest_route_along_[1-10]": {"hops_in_a_repeat": 6, "repeat_A": {"[1-10]": 2.53, "[22-1]": 0.0}, "highest_hop": 2, "migration_barrier_eV": {"r²SCAN": 0.59, "PBEsol": 0.59, "RPBE": 0.5}}, "lowest_route_along_[22-1]": {"hops_in_a_repeat": 38, "repeat_A": {"[1-10]": 2.53, "[22-1]": 10.73}, "highest_hop": 7, "migration_barrier_eV": {"r²SCAN": 0.67, "PBEsol": 0.66, "RPBE": 0.57}}}, {"defect": "Zn as an interstitial, or on a site beside an interstitial Cu atom", "searched": {"PET-MAD": {"starts": 180, "forms": 37, "paths": 307}, "r²SCAN": {"forms": 21, "paths": 12, "further_tops_looked_at": 7}}, "forms": [{"form": "A", "Zn": {"height_A": 1.97, "neighbours_A": {"Cu": [2.43, 2.45, 2.59, 2.64, 2.65, 2.68, 2.7, 2.71, 2.73, 2.73, 2.74, 2.82, 2.86]}, "next_atom_beyond_those_A": 3.59, "Voronoi_volume_A3": 13.0, "from_the_nearest_Cu_site_A": 0.07, "Bader_charge_e": 0.28}, "Cu_atom_farthest_off_a_site": {"height_A": 0.47, "neighbours_A": {"Cu": [2.19, 2.28, 2.28, 2.39, 2.4, 2.49, 2.51, 2.52, 2.64, 2.65, 2.9]}, "next_atom_beyond_those_A": 3.26, "Voronoi_volume_A3": 10.7, "from_the_nearest_Cu_site_A": 1.11}, "Zn_to_that_A": 5.07, "host_atoms_well_off_their_sites": 2, "over_the_lowest_form_eV": {"r²SCAN": 0.0}}, {"form": "B", "Zn": {"height_A": 0.02, "neighbours_A": {"Cu": [2.41, 2.46, 2.5, 2.5, 2.5, 2.54, 2.6, 2.67, 2.71, 2.76, 2.79, 3.02]}, "next_atom_beyond_those_A": 3.05, "Voronoi_volume_A3": 12.5, "from_the_nearest_Cu_site_A": 0.13, "Bader_charge_e": 0.27}, "Cu_atom_farthest_off_a_site": {"height_A": 0.46, "neighbours_A": {"Cu": [2.19, 2.27, 2.29, 2.4, 2.41, 2.49, 2.51, 2.52, 2.65], "Zn": [2.67]}, "next_atom_beyond_those_A": 2.9, "Voronoi_volume_A3": 10.8, "from_the_nearest_Cu_site_A": 1.11}, "Zn_to_that_A": 2.67, "host_atoms_well_off_their_sites": 2, "over_the_lowest_form_eV": {"r²SCAN": 0.03}}, {"form": "C", "Zn": {"height_A": 2.34, "neighbours_A": {"Cu": [2.27, 2.41, 2.42, 2.46, 2.55, 2.6, 2.63, 2.72, 2.77, 2.79]}, "next_atom_beyond_those_A": 2.99, "Voronoi_volume_A3": 12.4, "from_the_nearest_Cu_site_A": 0.45, "Bader_charge_e": 0.25}, "Cu_atom_farthest_off_a_site": {"height_A": 0.47, "neighbours_A": {"Cu": [2.19, 2.27, 2.28, 2.39, 2.4, 2.49, 2.51, 2.52, 2.65, 2.67, 2.89]}, "next_atom_beyond_those_A": 3.26, "Voronoi_volume_A3": 10.7, "from_the_nearest_Cu_site_A": 1.12}, "Zn_to_that_A": 4.0, "host_atoms_well_off_their_sites": 2, "over_the_lowest_form_eV": {"r²SCAN": 0.07}}, {"form": "D", "Zn": {"height_A": 1.32, "neighbours_A": {"Cu": [2.3, 2.36, 2.41, 2.41, 2.48, 2.48, 2.48, 2.49]}, "next_atom_beyond_those_A": 2.75, "Voronoi_volume_A3": 11.5, "from_the_nearest_Cu_site_A": 0.62, "Bader_charge_e": 0.23}, "Cu_atom_farthest_off_a_site": {"height_A": 0.83, "neighbours_A": {"Cu": [2.18, 2.24, 2.25, 2.35, 2.35, 2.54, 2.54, 2.55, 2.71, 2.76]}, "next_atom_beyond_those_A": 3.06, "Voronoi_volume_A3": 10.7, "from_the_nearest_Cu_site_A": 1.11}, "Zn_to_that_A": 4.2, "host_atoms_well_off_their_sites": 2, "over_the_lowest_form_eV": {"r²SCAN": 0.12}}], "lowest_form_over_the_lowest_state_of_Zn_here_eV": {"r²SCAN": 1.74, "PBEsol": 1.81, "RPBE": 1.53}, "main_hops": [{"hop": 1, "between_forms": ["C", "C"], "atoms_that_move_A": [["Zn", 2.07], ["Cu", 1.75], ["Cu", 1.75], ["Cu", 0.98], ["Cu", 0.98]], "Zn_at_the_top": {"height_A": 2.23, "neighbours_A": {"Cu": [2.28, 2.28, 2.34, 2.39, 2.51, 2.51, 2.57]}, "next_atom_beyond_those_A": 3.06, "Voronoi_volume_A3": 12.6, "Bader_charge_e": 0.23}, "top_over_its_two_ends_eV": {"r²SCAN": [0.34, 0.34]}, "top_over_the_lowest_form_eV": {"r²SCAN": 0.4}}, {"hop": 2, "between_forms": ["C", "C"], "atoms_that_move_A": [["Cu", 2.53], ["Cu", 1.24], ["Cu", 1.24]], "Cu_at_the_top": {"height_A": 0.6, "neighbours_A": {"Cu": [2.16, 2.3, 2.32, 2.34, 2.34, 2.55, 2.56, 2.6, 2.62, 2.81, 2.86]}, "next_atom_beyond_those_A": 3.25, "Voronoi_volume_A3": 10.9, "Bader_charge_e": -0.04}, "top_over_its_two_ends_eV": {"r²SCAN": [0.34, 0.34]}, "top_over_the_lowest_form_eV": {"r²SCAN": 0.4}}, {"hop": 3, "between_forms": ["one that isn't listed", "one that isn't listed"], "atoms_that_move_A": [["Cu", 1.96], ["Cu", 1.82], ["Zn", 1.7], ["Cu", 1.19], ["Cu", 0.94]], "Zn_at_the_top": {"height_A": 0.63, "neighbours_A": {"Cu": [2.23, 2.35, 2.36, 2.36, 2.45, 2.47, 2.48, 2.68, 2.69, 2.77]}, "next_atom_beyond_those_A": 3.03, "Voronoi_volume_A3": 11.3, "Bader_charge_e": 0.22}, "top_over_the_lowest_form_eV": {"r²SCAN": 0.47}}, {"hop": 4, "between_forms": ["one that isn't listed", "D"], "atoms_that_move_A": [["Cu", 2.05], ["Cu", 1.72], ["Cu", 1.24], ["Cu", 0.98]], "Cu_at_the_top": {"height_A": 1.14, "neighbours_A": {"Cu": [2.16, 2.24, 2.25, 2.29, 2.35, 2.41]}, "next_atom_beyond_those_A": 2.74, "Voronoi_volume_A3": 11.3, "Bader_charge_e": -0.06}, "top_over_the_lowest_form_eV": {"r²SCAN": 0.5}}, {"hop": 5, "between_forms": ["C", "D"], "atoms_that_move_A": [["Zn", 1.94], ["Cu", 1.86], ["Cu", 1.7], ["Cu", 1.19], ["Cu", 0.95]], "Zn_at_the_top": {"height_A": 1.88, "neighbours_A": {"Cu": [2.2, 2.24, 2.25, 2.35, 2.47, 2.51, 2.58, 2.59]}, "next_atom_beyond_those_A": 2.89, "Voronoi_volume_A3": 11.3, "Bader_charge_e": 0.15}, "top_over_its_two_ends_eV": {"r²SCAN": [0.44, 0.39]}, "top_over_the_lowest_form_eV": {"r²SCAN": 0.5}}, {"hop": 6, "between_forms": ["one that isn't listed", "C"], "atoms_that_move_A": [["Cu", 2.01], ["Zn", 1.93], ["Cu", 0.98], ["Cu", 0.98]], "Zn_at_the_top": {"height_A": 1.61, "neighbours_A": {"Cu": [2.23, 2.26, 2.48, 2.51, 2.51, 2.51, 2.62, 2.66, 2.67]}, "next_atom_beyond_those_A": 2.87, "Voronoi_volume_A3": 12.2, "Bader_charge_e": 0.23}, "top_over_the_lowest_form_eV": {"r²SCAN": 0.51}}], "lowest_route_along_[1-10]": {"hops_in_a_repeat": 2, "repeat_A": {"[1-10]": 2.53, "[22-1]": 0.0}, "highest_hop": 2, "migration_barrier_eV": {"r²SCAN": 0.4, "PBEsol": 0.42, "RPBE": 0.37}}, "lowest_route_along_[22-1]": {"hops_in_a_repeat": 14, "repeat_A": {"[1-10]": 2.53, "[22-1]": 10.73}, "highest_hop": 6, "migration_barrier_eV": {"r²SCAN": 0.51, "PBEsol": 0.54, "RPBE": 0.45}}}], "result": {"in the perfect crystal": {"carried_in_r²SCAN_by": "Zn in place of Cu, with one Cu vacancy", "activation_energy_eV": {"r²SCAN": 1.91, "PBEsol": 2.01, "RPBE": 1.64}}, "along [1-10]": {"carried_in_r²SCAN_by": "Zn in place of Cu, with one Cu vacancy", "activation_energy_eV": {"r²SCAN": 1.44, "PBEsol": 1.54, "RPBE": 1.23}}, "along [22-1]": {"carried_in_r²SCAN_by": "Zn in place of Cu, with one Cu vacancy", "activation_energy_eV": {"r²SCAN": 1.52, "PBEsol": 1.61, "RPBE": 1.3}}, "segregation_energy_eV_negative_if_bound": {"r²SCAN": -0.08, "PBEsol": -0.09, "RPBE": -0.07}, "easiest_top_over_the_lowest_state_in_the_perfect_crystal_eV": {"r²SCAN": 1.36, "PBEsol": 1.45, "RPBE": 1.16}, "easiest_direction_less_the_perfect_crystal_eV": {"r²SCAN": -0.47, "PBEsol": -0.47, "RPBE": -0.41}, "agreement": "The methods agree on the sign. In r²SCAN, PBEsol and RPBE the activation energy is lower along the boundary. They span 0.06 eV, or 13% of the largest.", "with_the_segregation_energy_counted": {"about": "That difference plus the segregation energy is the change in the activation energy of the flux of Zn, while it's dilute and in equilibrium with the perfect crystal. A strongly bound one soon fills its sites, and then gains less.", "easiest_direction_less_the_perfect_crystal_eV": {"r²SCAN": -0.55, "PBEsol": -0.56, "RPBE": -0.48}, "agreement": "The methods agree on the sign. In r²SCAN, PBEsol and RPBE that flux has a lower activation energy along the boundary. They span 0.08 eV, or 14% of the largest."}, "log10_rates": {"about": "The common logarithm of (kT/h) exp(−E/kT), per second, with that activation energy as E. The prefactor is assumed, and entropies and correlation are left out, so it may be off by a few powers of ten.", "at_100_C": {"easiest direction": {"r²SCAN": -6.6, "PBEsol": -7.9, "RPBE": -3.7, "spread": 4.2}, "perfect crystal": {"r²SCAN": -12.9, "PBEsol": -14.3, "RPBE": -9.3, "spread": 5.0}}, "at_400_C": {"easiest direction": {"r²SCAN": 2.4, "PBEsol": 1.6, "RPBE": 3.9, "spread": 2.3}, "perfect crystal": {"r²SCAN": -1.2, "PBEsol": -1.9, "RPBE": 0.9, "spread": 2.8}}}}, "structures": {"of": "Zn in place of Cu, with one Cu vacancy, at the boundary, relaxed in r²SCAN", "cell_A": [[10.1135, 0.0, 0.0], [5.0567, 10.727, 0.0], [0.0, 0.0, 22.9923]], "boundary_at_z_A": 11.5, "symbols": "Cu Cu Cu Cu Cu Cu Cu Cu Cu Cu Cu Cu Cu Cu Cu Cu Cu Cu Cu Cu Cu Cu Cu Cu Cu Cu Cu Cu Cu Cu Cu Cu Cu Cu Cu Cu Cu Cu Cu Cu Cu Cu Cu Cu Cu Cu Cu Cu Cu Cu Cu Cu Cu Cu Cu Cu Cu Cu Cu Cu Cu Cu Cu Cu Cu Cu Cu Cu Cu Cu Cu Cu Cu Cu Cu Cu Cu Cu Cu Cu Cu Cu Cu Cu Cu Cu Cu Cu Cu Cu Cu Cu Cu Cu Cu Cu Cu Cu Cu Cu Cu Cu Cu Cu Cu Cu Cu Cu Cu Cu Cu Cu Cu Cu Cu Cu Cu Cu Cu Cu Cu Cu Cu Cu Cu Cu Cu Cu Cu Cu Cu Cu Cu Cu Cu Cu Cu Cu Cu Cu Cu Cu Cu Cu Cu Cu Cu Cu Cu Cu Cu Cu Cu Cu Cu Cu Cu Cu Cu Cu Cu Cu Cu Cu Cu Cu Cu Cu Cu Cu Cu Cu Cu Cu Cu Cu Cu Cu Cu Cu Cu Cu Cu Cu Cu Cu Cu Cu Cu Cu Cu Cu Cu Cu Cu Cu Cu Cu Cu Cu Cu Cu Cu Cu Cu Cu Cu Cu Cu Cu Cu Cu Cu Cu Zn", "lowest_form_A": [[0.63, 7.99, 0.04], [0.63, 4.64, 0.6], [0.63, 0.58, 1.02], [1.9, 6.6, 1.58], [0.63, 1.24, 21.41], [1.9, 5.94, 21.98], [1.9, 10.0, 22.39], [1.9, 2.62, 22.96], [3.16, 7.99, 0.04], [3.16, 4.64, 0.6], [3.16, 0.58, 1.02], [4.42, 6.6, 1.58], [3.16, 1.24, 21.41], [4.42, 5.94, 21.98], [4.42, 10.0, 22.39], [4.42, 2.62, 22.96], [5.69, 7.99, 0.04], [5.69, 4.64, 0.6], [5.69, 0.58, 1.02], [6.95, 6.6, 1.58], [5.69, 1.24, 21.41], [6.95, 5.94, 21.98], [6.95, 10.0, 22.39], [6.95, 2.62, 22.96], [8.22, 7.99, 0.04], [8.22, 4.64, 0.6], [8.22, 0.58, 1.02], [9.48, 6.6, 1.58], [8.22, 1.24, 21.41], [9.48, 5.94, 21.98], [9.48, 10.0, 22.39], [9.48, 2.62, 22.96], [1.9, 9.21, 2.02], [0.63, 2.75, 2.15], [0.63, 5.03, 3.03], [1.9, 0.84, 3.16], [0.63, 7.47, 3.58], [1.9, 3.26, 4.23], [0.63, 9.76, 4.31], [1.9, 5.73, 5.04], [0.64, 1.41, 5.26], [1.9, 8.05, 5.74], [0.64, 3.96, 6.26], [1.9, 10.36, 6.46], [0.63, 6.33, 7.17], [1.9, 2.1, 7.29], [0.63, 8.64, 7.91], [1.9, 4.53, 8.36], [0.64, 0.33, 8.48], [0.64, 2.63, 9.37], [1.9, 9.48, 9.93], [0.67, 4.81, 10.55], [0.63, 0.71, 10.9], [0.65, 8.02, 11.45], [1.9, 2.73, 11.54], [1.9, 10.08, 12.49], [0.64, 4.12, 13.07], [0.63, 1.49, 13.51], [1.9, 7.9, 13.58], [1.9, 5.67, 14.47], [0.65, 9.86, 14.64], [1.9, 3.25, 15.06], [0.65, 7.45, 15.7], [1.9, 0.96, 15.79], [0.64, 4.98, 16.53], [1.9, 9.3, 16.75], [0.63, 2.67, 17.24], [1.9, 6.77, 17.74], [0.63, 0.36, 17.94], [1.9, 4.39, 18.68], [0.63, 8.62, 18.77], [1.9, 2.1, 19.41], [0.63, 6.19, 19.83], [1.9, 10.39, 19.97], [1.9, 8.11, 20.85], [0.63, 3.84, 20.97], [4.42, 9.21, 2.02], [3.16, 2.75, 2.15], [3.16, 5.03, 3.03], [4.42, 0.84, 3.16], [3.16, 7.47, 3.58], [4.42, 3.26, 4.23], [3.16, 9.76, 4.31], [4.43, 5.73, 5.04], [3.16, 1.41, 5.26], [4.43, 8.05, 5.75], [3.16, 3.96, 6.26], [4.43, 10.36, 6.46], [3.17, 6.33, 7.17], [4.43, 2.1, 7.29], [3.18, 8.63, 7.91], [4.42, 4.53, 8.36], [3.17, 0.33, 8.48], [3.16, 2.63, 9.37], [4.44, 6.86, 9.49], [4.42, 9.48, 9.93], [3.14, 4.81, 10.55], [3.17, 0.71, 10.9], [3.16, 8.02, 11.45], [4.43, 2.74, 11.54], [4.43, 6.07, 12.13], [4.42, 10.12, 12.51], [3.16, 4.12, 13.07], [3.16, 1.49, 13.51], [4.42, 7.96, 13.64], [4.42, 5.68, 14.53], [3.15, 9.86, 14.64], [4.43, 3.24, 15.07], [3.16, 7.45, 15.7], [4.43, 0.95, 15.79], [3.16, 4.98, 16.52], [4.42, 9.3, 16.74], [3.16, 2.67, 17.23], [4.42, 6.76, 17.74], [3.16, 0.36, 17.94], [4.42, 4.39, 18.68], [3.16, 8.62, 18.77], [4.42, 2.1, 19.41], [3.16, 6.19, 19.83], [4.43, 10.39, 19.96], [4.42, 8.11, 20.85], [3.16, 3.84, 20.97], [6.95, 9.21, 2.02], [5.69, 2.75, 2.15], [5.69, 5.03, 3.03], [6.95, 0.84, 3.16], [5.69, 7.47, 3.58], [6.95, 3.26, 4.23], [5.69, 9.76, 4.31], [6.96, 5.74, 5.05], [5.69, 1.41, 5.26], [6.96, 8.05, 5.75], [5.69, 3.96, 6.26], [6.96, 10.36, 6.46], [5.69, 6.33, 7.19], [6.96, 2.1, 7.28], [5.7, 8.62, 7.93], [6.96, 4.53, 8.35], [5.7, 0.33, 8.48], [5.69, 2.62, 9.36], [6.96, 6.87, 9.48], [6.96, 9.48, 9.92], [5.69, 4.78, 10.49], [5.7, 0.72, 10.91], [5.69, 8.08, 11.46], [6.96, 2.74, 11.54], [6.96, 6.07, 12.11], [6.96, 10.12, 12.51], [5.69, 4.11, 13.09], [5.7, 1.49, 13.51], [6.96, 7.97, 13.64], [6.96, 5.68, 14.53], [5.69, 9.88, 14.65], [6.96, 3.24, 15.07], [5.69, 7.45, 15.72], [6.96, 0.94, 15.8], [5.69, 4.98, 16.54], [6.96, 9.31, 16.74], [5.69, 2.67, 17.24], [6.96, 6.76, 17.74], [5.69, 0.36, 17.95], [6.95, 4.39, 18.68], [5.69, 8.62, 18.76], [6.95, 2.1, 19.41], [5.69, 6.19, 19.83], [6.95, 10.39, 19.96], [6.95, 8.11, 20.84], [5.69, 3.84, 20.97], [9.48, 9.21, 2.02], [8.22, 2.75, 2.15], [8.22, 5.03, 3.03], [9.48, 0.84, 3.16], [8.22, 7.47, 3.58], [9.48, 3.26, 4.23], [8.22, 9.76, 4.31], [9.48, 5.73, 5.04], [8.22, 1.41, 5.26], [9.48, 8.05, 5.75], [8.22, 3.96, 6.26], [9.48, 10.36, 6.46], [8.22, 6.33, 7.19], [9.49, 2.1, 7.29], [8.22, 8.62, 7.93], [9.49, 4.53, 8.36], [8.22, 0.33, 8.48], [8.22, 2.62, 9.36], [9.48, 6.86, 9.49], [9.49, 9.48, 9.93], [8.23, 4.78, 10.49], [8.22, 0.72, 10.91], [8.23, 8.08, 11.46], [9.49, 2.74, 11.54], [9.49, 6.07, 12.13], [9.49, 10.12, 12.51], [8.22, 4.11, 13.09], [8.22, 1.49, 13.51], [9.49, 7.96, 13.64], [9.49, 5.67, 14.53], [8.22, 9.88, 14.65], [9.49, 3.24, 15.07], [8.22, 7.45, 15.72], [9.48, 0.95, 15.79], [8.22, 4.98, 16.54], [9.49, 9.3, 16.74], [8.22, 2.67, 17.24], [9.49, 6.76, 17.74], [8.22, 0.36, 17.95], [9.48, 4.39, 18.68], [8.22, 8.62, 18.76], [9.48, 2.1, 19.41], [8.22, 6.19, 19.83], [9.48, 10.39, 19.96], [9.48, 8.11, 20.85], [8.22, 3.84, 20.97], [1.9, 6.88, 9.46]], "top_of_the_easiest_route_A": [[0.63, 7.99, 0.04], [0.63, 4.64, 0.6], [0.63, 0.58, 1.02], [1.9, 6.6, 1.58], [0.63, 1.24, 21.41], [1.9, 5.94, 21.98], [1.9, 10.0, 22.39], [1.9, 2.62, 22.96], [3.16, 7.99, 0.04], [3.16, 4.64, 0.6], [3.16, 0.58, 1.02], [4.42, 6.6, 1.58], [3.16, 1.24, 21.41], [4.42, 5.94, 21.98], [4.42, 10.0, 22.39], [4.42, 2.62, 22.96], [5.69, 7.99, 0.04], [5.69, 4.64, 0.6], [5.69, 0.58, 1.02], [6.95, 6.6, 1.58], [5.69, 1.24, 21.41], [6.95, 5.94, 21.98], [6.95, 10.0, 22.39], [6.95, 2.62, 22.96], [8.22, 7.99, 0.04], [8.22, 4.64, 0.6], [8.22, 0.58, 1.02], [9.48, 6.6, 1.58], [8.22, 1.24, 21.41], [9.48, 5.94, 21.98], [9.48, 10.0, 22.39], [9.48, 2.62, 22.96], [1.9, 9.21, 2.02], [0.63, 2.74, 2.14], [0.63, 5.03, 3.02], [1.9, 0.83, 3.16], [0.63, 7.46, 3.58], [1.9, 3.25, 4.22], [0.63, 9.75, 4.31], [1.9, 5.72, 5.04], [0.63, 1.4, 5.26], [1.9, 8.03, 5.75], [0.63, 3.93, 6.25], [1.9, 10.34, 6.46], [0.63, 6.3, 7.18], [1.9, 2.08, 7.29], [0.63, 8.6, 7.92], [1.9, 4.49, 8.34], [0.63, 0.3, 8.5], [0.64, 2.57, 9.38], [1.87, 6.82, 9.41], [1.89, 9.48, 9.91], [0.64, 4.75, 10.48], [0.64, 8.08, 11.46], [1.9, 2.72, 11.56], [1.87, 6.04, 12.11], [1.97, 10.08, 12.52], [0.64, 4.1, 13.1], [0.64, 1.51, 13.56], [2.05, 7.96, 13.6], [1.91, 5.69, 14.53], [0.66, 9.86, 14.64], [1.91, 3.26, 15.09], [0.66, 7.47, 15.68], [1.92, 0.97, 15.82], [0.64, 5.0, 16.54], [1.9, 9.32, 16.76], [0.64, 2.69, 17.26], [1.9, 6.78, 17.73], [0.64, 0.38, 17.96], [1.9, 4.41, 18.68], [0.63, 8.62, 18.77], [1.9, 2.11, 19.42], [0.63, 6.2, 19.82], [1.89, 10.4, 19.97], [1.89, 8.11, 20.85], [0.64, 3.85, 20.98], [4.42, 9.21, 2.02], [3.16, 2.74, 2.14], [3.16, 5.03, 3.02], [4.42, 0.83, 3.16], [3.16, 7.46, 3.58], [4.42, 3.25, 4.22], [3.16, 9.75, 4.32], [4.43, 5.72, 5.04], [3.16, 1.4, 5.26], [4.43, 8.03, 5.75], [3.16, 3.93, 6.24], [4.42, 10.34, 6.47], [3.16, 6.3, 7.17], [4.43, 2.09, 7.29], [3.16, 8.6, 7.92], [4.43, 4.5, 8.34], [3.17, 0.32, 8.48], [3.17, 2.6, 9.38], [4.43, 6.82, 9.4], [4.42, 9.44, 9.92], [3.18, 4.78, 10.51], [3.15, 0.69, 10.92], [3.11, 7.93, 11.26], [4.43, 2.71, 11.56], [4.43, 6.15, 12.19], [4.43, 8.9, 12.96], [3.18, 4.13, 13.09], [3.17, 1.49, 13.52], [4.43, 5.74, 14.54], [3.17, 9.92, 14.7], [4.43, 3.26, 15.08], [3.19, 7.51, 15.69], [4.43, 0.95, 15.79], [3.17, 5.01, 16.53], [4.43, 9.33, 16.77], [3.17, 2.69, 17.25], [4.43, 6.79, 17.73], [3.17, 0.37, 17.95], [4.43, 4.41, 18.68], [3.16, 8.63, 18.78], [4.43, 2.11, 19.42], [3.16, 6.2, 19.83], [4.42, 10.4, 19.97], [4.42, 8.11, 20.85], [3.16, 3.85, 20.98], [6.95, 9.21, 2.02], [5.69, 2.74, 2.14], [5.69, 5.03, 3.02], [6.95, 0.83, 3.16], [5.69, 7.46, 3.58], [6.95, 3.25, 4.22], [5.69, 9.75, 4.32], [6.96, 5.72, 5.04], [5.69, 1.4, 5.26], [6.96, 8.03, 5.75], [5.69, 3.93, 6.24], [6.95, 10.34, 6.47], [5.7, 6.3, 7.17], [6.96, 2.08, 7.29], [5.7, 8.6, 7.92], [6.96, 4.49, 8.34], [5.68, 0.32, 8.48], [5.69, 2.6, 9.38], [6.99, 6.82, 9.41], [6.97, 9.48, 9.91], [5.68, 4.78, 10.51], [5.71, 0.69, 10.92], [5.75, 7.92, 11.25], [6.96, 2.72, 11.56], [6.99, 6.04, 12.11], [6.93, 10.07, 12.53], [5.68, 4.13, 13.09], [5.7, 1.49, 13.52], [6.82, 7.95, 13.6], [6.95, 5.69, 14.53], [5.7, 9.92, 14.71], [6.95, 3.26, 15.08], [5.67, 7.5, 15.69], [6.95, 0.97, 15.82], [5.69, 5.0, 16.54], [6.96, 9.32, 16.76], [5.69, 2.69, 17.25], [6.96, 6.78, 17.73], [5.68, 0.38, 17.95], [6.95, 4.4, 18.68], [5.69, 8.62, 18.78], [6.95, 2.11, 19.42], [5.69, 6.2, 19.83], [6.96, 10.4, 19.97], [6.96, 8.11, 20.85], [5.69, 3.85, 20.98], [9.48, 9.21, 2.02], [8.22, 2.74, 2.14], [8.22, 5.03, 3.02], [9.48, 0.83, 3.16], [8.22, 7.46, 3.58], [9.48, 3.25, 4.22], [8.22, 9.75, 4.31], [9.48, 5.72, 5.04], [8.22, 1.4, 5.26], [9.48, 8.03, 5.75], [8.22, 3.93, 6.25], [9.48, 10.34, 6.46], [8.23, 6.3, 7.18], [9.48, 2.08, 7.29], [8.23, 8.61, 7.92], [9.49, 4.49, 8.34], [8.22, 0.3, 8.5], [8.22, 2.58, 9.38], [9.49, 6.86, 9.48], [9.49, 9.47, 9.92], [8.22, 4.75, 10.48], [8.23, 0.67, 10.96], [8.23, 8.07, 11.47], [9.48, 2.72, 11.56], [9.49, 6.05, 12.1], [9.5, 10.12, 12.52], [8.22, 4.1, 13.1], [8.23, 1.5, 13.53], [9.49, 7.96, 13.63], [9.49, 5.68, 14.53], [8.22, 9.86, 14.65], [9.49, 3.26, 15.09], [8.21, 7.47, 15.68], [9.49, 0.98, 15.83], [8.22, 4.99, 16.54], [9.49, 9.31, 16.74], [8.22, 2.69, 17.26], [9.49, 6.78, 17.72], [8.21, 0.38, 17.96], [9.48, 4.4, 18.69], [8.22, 8.62, 18.77], [9.48, 2.11, 19.42], [8.22, 6.2, 19.82], [9.48, 10.4, 19.97], [9.48, 8.11, 20.85], [8.22, 3.85, 20.98], [0.56, 0.64, 11.02]]}, "notes_on_the_results": {"doubts": ["For Zn as an interstitial, or on a site beside an interstitial Cu atom, at the boundary: the host can rebuild around it into a structure that is 0.15 eV lower in r²SCAN, at the relaxations' settings. That was set aside, so its forms here are only metastable, and a route through rebuilt ones might have a lower top."]}, "run_times": ["search for forms and paths on the learned potential PET-MAD, 23 runs (107 to 217 atoms): 1 to 2,328 s each on 8 vCPUs (AMD EPYC, AMD EPYC 9755, Intel Xeon).", "search for forms and paths on the learned potential PET-MAD, 3 runs (215 to 217 atoms): 107 to 7,502 s each on 16 vCPUs (AMD EPYC 9755).", "force constants on the learned potential PET-MAD, from which DFT's optimiser starts, 38 runs (215 to 217 atoms): 82 to 431 s each on 8 vCPUs (AMD EPYC 9755).", "r²SCAN relaxations of forms, paths and saddles in the DFT code, 43 runs (215 to 217 atoms): 12 to 114 s each on one H100.", "r²SCAN single point, with a search for lower electronic states, in the DFT code, 29 runs (215 to 217 atoms): 57 to 80 s each on one H100.", "PBEsol stresses of the perfect crystal, for its lattice, in the DFT code (1 atoms): 4 s on 16 vCPUs (AMD EPYC).", "PBEsol single point, with a search for lower electronic states, in the DFT code, 13 runs (215 to 217 atoms): 33 to 43 s each on one H100.", "RPBE stresses of the perfect crystal, for its lattice, in the DFT code (1 atoms): 5 s on 16 vCPUs (AMD EPYC).", "RPBE single point, with a search for lower electronic states, in the DFT code, 13 runs (215 to 217 atoms): 35 to 41 s each on one H100.", "r²SCAN single point, with a search for lower electronic states, in the DFT code, 7 runs (107 to 216 atoms): 29 to 57 s each on one H200.", "PBEsol single point, with a search for lower electronic states, in the DFT code (216 atoms): 32 s on one H200.", "RPBE single point, with a search for lower electronic states, in the DFT code (216 atoms): 31 s on one H200.", "r²SCAN relaxations of forms, paths and saddles in the DFT code, 11 runs (107 to 108 atoms): 127 to 453 s each on 8 vCPUs (AMD EPYC, Intel Xeon).", "PBEsol single point, with a search for lower electronic states, in the DFT code, 5 runs (107 to 108 atoms): 311 to 593 s each on 8 vCPUs (AMD EPYC, Intel Xeon).", "RPBE single point, with a search for lower electronic states, in the DFT code, 5 runs (107 to 108 atoms): 339 to 633 s each on 8 vCPUs (AMD EPYC, Intel Xeon).", "r²SCAN single point, with a search for lower electronic states, in the DFT code (108 atoms): 371 s on 16 vCPUs (AMD EPYC)."]}